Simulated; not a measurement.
{"formula": "C12H6O4S4", "space_group": "P2_1/c", "property": "electric field gradients and quadrupole couplings", "method": {"name": "r²SCAN+rVV10", "program": "dft", "known_error": "In our tests on 74 crystals, 83 quadrupole couplings of various elements lay typically 10% from the measured ones, and within 25% four times in five, though small ones can be far off."}, "notes": ["The gradients are for atoms at rest. Vzz is the tensor's principal value of largest size. A coupling is the size of eQVzz/h, for the isotope's tabulated quadrupole moment Q (Stone, IAEA, INDC(NDS)-0833, 2021). A site's number counts its element's sites in the structure's order.", "Our tests had no ²H. Where water or a CH₃, NH₃ or NH₄ group turns, a measured coupling is an average, and can be far smaller."], "caution": "Some of these results are doubtful; see the notes after them.", "structure": {"cell": {"a": 6.516, "b": 16.136, "c": 6.079, "beta": 103.06}, "sites": [["C", "4e", 0.0443, 0.0277, 0.0875], ["C", "4e", 0.0827, 0.1306, 0.4178], ["C", "4e", 0.1045, 0.177, 0.6167], ["C", "4e", 0.2485, 0.0441, 0.1892], ["C", "4e", 0.2687, 0.1013, 0.3741], ["C", "4e", 0.3142, 0.1828, 0.7235], ["H", "4e", 0.0228, 0.7041, 0.8202], ["H", "4e", 0.3827, 0.2136, 0.8806], ["H", "4e", 0.3828, 0.0157, 0.1427], ["O", "4e", 0.2247, 0.6549, 0.4446], ["O", "4e", 0.2644, 0.5392, 0.1917], ["S", "4e", 0.1269, 0.5912, 0.2879], ["S", "4e", 0.4774, 0.1325, 0.5816]], "relaxed_in": "r²SCAN+rVV10", "starting_structure": "a measured one from the Crystallography Open Database"}, "values": {"sites": {"C1": {"Vzz_1e21_V_per_m2": -1.78, "asymmetry": 0.55}, "C2": {"Vzz_1e21_V_per_m2": -1.43, "asymmetry": 0.75}, "C3": {"Vzz_1e21_V_per_m2": 2.24, "asymmetry": 0.51}, "C4": {"Vzz_1e21_V_per_m2": 2.8, "asymmetry": 0.45}, "C5": {"Vzz_1e21_V_per_m2": -1.86, "asymmetry": 0.18}, "C6": {"Vzz_1e21_V_per_m2": -2.41, "asymmetry": 0.08}, "H1": {"Vzz_1e21_V_per_m2": 2.89, "asymmetry": 0.07, "isotope": "2H", "quadrupole_coupling_size_MHz": 0.199, "highest_NQR_line_MHz": 0.153}, "H2": {"Vzz_1e21_V_per_m2": 2.93, "asymmetry": 0.07, "isotope": "2H", "quadrupole_coupling_size_MHz": 0.202, "highest_NQR_line_MHz": 0.155}, "H3": {"Vzz_1e21_V_per_m2": 2.86, "asymmetry": 0.05, "isotope": "2H", "quadrupole_coupling_size_MHz": 0.198, "highest_NQR_line_MHz": 0.151}, "O1": {"Vzz_1e21_V_per_m2": 11.9, "asymmetry": 0.1, "Vzz_axis": "towards a neighbouring S", "isotope": "17O", "quadrupole_coupling_size_MHz": 7.36, "highest_NQR_line_MHz": 2.2}, "O2": {"Vzz_1e21_V_per_m2": 11.8, "asymmetry": 0.08, "Vzz_axis": "towards a neighbouring S", "isotope": "17O", "quadrupole_coupling_size_MHz": 7.28, "highest_NQR_line_MHz": 2.18}, "S1": {"Vzz_1e21_V_per_m2": -0.14, "asymmetry": 0.83, "isotope": "33S", "quadrupole_coupling_size_MHz": 0.234, "highest_NQR_line_MHz": 0.13}, "S2": {"Vzz_1e21_V_per_m2": 16.4, "asymmetry": 0.4, "isotope": "33S", "quadrupole_coupling_size_MHz": 27.5, "highest_NQR_line_MHz": 14.1}}}, "ground_state": {"method": "r²SCAN+rVV10", "program": "dft", "energy_above_hull_meV_per_atom": 358, "magnetic_order": "none"}, "notes_on_the_results": {"notes": ["By Löwdin's projections, O1's p orbital along the axis of Vzz holds 1.45 electrons, and the two across it 1.75 each on average; O2's p orbital along the axis of Vzz holds 1.45 electrons, and the two across it 1.75 each on average. These counts move charge from anions to cations, so they compare only between sites with like neighbours, and to about 0.03 electron. In our tests such counts followed large changes of a gradient, but not always those of about 10%.", "Where the asymmetry is near 1, Vzz's sign and axis say little.", "The remaining notes are on the crystal's structure and ground state.", "In our tests on crystals of molecules, so narrow a gap in r²SCAN+rVV10 was typically 25 to 40% narrower than HSE06's, which may itself be too narrow."]}, "run_times": {"this_property": ["r²SCAN+rVV10 single point with electric field gradients (52 atoms, 72 k-points): 16 s on 16 vCPUs (AMD EPYC).", "r²SCAN+rVV10 single point (52 atoms, 72 k-points): 30 s on 16 vCPUs (AMD EPYC).", "Together these used 12 vCPU-minutes."]}}